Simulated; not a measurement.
{"film": "amorphous SnO₂", "defect": "an oxygen vacancy", "series": "Oxygen vacancies in amorphous SnO₂, from site to site", "method": "Plane-wave PAW DFT in our DFT code, at the one k-point (¼, ¼, ¼) and at the film's own fixed lattice. r²SCAN found the structures, with the middle of a smooth cutoff at 330 eV in the searches and then at 540 eV. HSE06, DD-PBE0 and HISS are single points at those structures, at 510 eV. DD-PBE0 has 1/ε∞ = 0.259 of exact exchange, by the film's calculated ε∞, and HISS is a double range-separated hybrid. An even number of electrons was relaxed without spin, and then tested for a lower magnetic state in r²SCAN, but in the hybrids only at saddles with a narrow gap. \"HSE06, relaxed\" is no single point, but has each structure converged again in HSE06. At each charge DFT relaxed starting structures about the site, and for a full shell that stayed there a learned potential proposed more. The lowest form at the site was taken, which needn't be the lowest in the cell. Where hops were searched, it then settled, step by step, into any lower minimum that it reaches with its electrons kept, either over less than 0.2 eV or, if that minimum is no hop away, by a way no higher than its lowest hop. Values are for the settled form unless they say otherwise. A vacancy lies at that O site of the perfect film which is left over when all O are matched to those by the least movement, so it can move while trapped electrons stay on some of the same metals. An ionised one often settles at another site, and its main level then includes that move. Annealing, which wasn't done, would let an ionised one find lower sites and the glass close up further about it, and so raise its levels. Where no other start held two electrons, some moved metals or an O by 1 to 3 Å to make room for them, and how fast such a form arises is unknown. A formation energy has the Fermi level at the conduction edge, counts O from ½O₂ and H from ½H₂ at rest, and has Kumagai and Oba's correction for a charge's images. A level (q/q′) is the Fermi level at which those charges tie. Levels are counted from the same method's conduction edge in the perfect cell, with its atoms at rest, so a negative one is in the gap and a positive one in the band. That edge is at Γ, from a 2×2×2 mesh. Electrons that spread over more than a quarter of the atoms are the band's, and give no value. Atoms' shares and charges, lengths and harmonic wavenumbers are r²SCAN's. A free energy adds the ideal gas and three modes for each atom that comes or goes, and no other change in the film's vibrations or edges. To see whether the glass itself had relaxed, each full shell's form was undone, with any missing O put back in the best of up to 25 holes. A form one hop away wasn't, and may include such a gain. It's the end of one of the lowest few hops, and others may end lower. A metal counts as bonded to O and to H within 2.6 and 2.35 Å for Sn. A bond to O is broken or made if it passes that by 0.15 Å on both sides. Coordinates are in Å from the O, the vacant site, the H or the middle of two H.", "film's_making": "The film is modelled by 6 cubic and periodic cells of 156 atoms, with no surface and no hydrogen of their own. They're fully oxidised (Sn at +4), so no cation dopes them, and they have no carriers. A learned potential cooled each from a melt, at 30 K/ps from 1,900 to 700 K, at no pressure. r²SCAN relaxed the cells to zero pressure, though a cube keeps a shear stress, mostly of 1 to 2 GPa, and aged them: it put a vacancy (neutral, and +2) or a proton at each O, or a hydride beside each metal atom, relaxed, undid that and relaxed again, and kept forms that were over 0.04 eV lower with no O–O or metal–metal bond. A wider search can still find lower ones. A sputtered or ALD film isn't made so, and its structure may differ.", "known_errors": "A random sample of defects was repeated, across some tens of amorphous oxides of In or Sn with various other cations. At the same structures, 34 r²SCAN levels differed in VASP by 0.03 eV, and 70 formation energies by 0.05 (root mean squares; 2 and 4% of the gap). From each method's conduction edge, 136 levels lay on average 0.53 eV higher in r²SCAN than in the RPA with G₀W₀'s edge, and 0.38 higher in HSE06 (20 and 14% of G₀W₀'s gap). DD-PBE0's and HISS's differed from the RPA's by 2 and 4% of it (root mean squares), though their gaps are 19 and 23% wider. None of those was a one-electron level, or that of a hydroxyl's own search. The following tests are of the same methods in amorphous In–Ga–Zn oxides, and not in this film. At 34 sites r²SCAN's search was repeated with twice the effort and another seed. Of their 60 forms, 49 kept their energy within 0.05 eV. Seven came out lower, by up to 0.4 eV (about 30% of r²SCAN's gap), and four higher, by up to 0.75. Forms in five compositions were relaxed again in cells eight times as large, in r²SCAN at the lower cutoff and with no new search. Some bare vacancies then gave their electrons to the band, and fell by 0.4 to 1.5 eV (30% of r²SCAN's gap or more), so the small cell can hold forms that a film wouldn't. They were all three neutral ones whose filled level lay within 0.3 eV of the conduction edge, three of 13 from there to 0.7, and seven of nine at +1 within 0.6, but none of 13 deeper forms. With electrons kept at the defect, 39 levels moved by 0.05 eV (root mean square; 4% of that gap), and 81 formation energies by 0.06, but 20 others, in which more than five atoms move over 0.5 Å, by 0.18 (15%). Where the ionised vacancy barely stays at its site, how far it settles depends on the search. ", "lab_check": "Nothing that this method gives for defects in this film has been checked against measurements. Against six measured amorphous oxides with Sn or Mg, HSE06's gaps were on average 31% too narrow, and HISS's and DD-PBE0's 12 and 15% off (root mean squares). What follows is of the same method in oxides of In, Ga and Zn alone. We found no measured thermodynamic level or formation energy of this defect in an amorphous film, so those and their trends with composition are unchecked. In crystalline ZnO, each method makes the vacancy deep, with no stable +1 charge, as is observed. Its filled level's depth there was 32% (1.0 eV) less than its absorption peak's energy in HSE06, which misses our bar of 0.8 eV, and 9 to 11% less in DD-PBE0 and HISS. With no bar set, 53 neutral vacancies' filled levels in amorphous InGaZnO₄ were compared with the mean optical depths of states in two sorts of transistor, which were put down to vacancies only by comparison with DFT. On average HSE06's were 17 and 31% too shallow, DD-PBE0's 36 and 13% too deep, and HISS's within 15%. HSE06's gap of amorphous InGaZnO₄ is 21% under measured ones, and DD-PBE0's and HISS's are 8 to 9% over.", "cell": {"atoms": "Sn52 O104", "side_Å": 12.71, "film's_density_g/cm³": 6.41}, "site": "cell 3, site 57 (Sn2), an O that was chosen at random, apart from its cell's others", "that_O_in_the_perfect_film": {"its_metals_(and_how_many_O_each_has)": "Sn at 1.94 Å (6 O), Sn at 2.00 Å (5 O)", "Bader_charge_e": -1.26, "electron's_potential_energy_over_the_mean_at_O_eV": 0.94, "atoms_within_3.5_Å_xyz": "O 0.00 0.00 0.00; Sn 1.69 -0.95 0.00; Sn -0.63 1.89 0.18; O 0.71 -1.88 -1.79; O 0.70 -2.68 0.57; O -0.68 1.86 2.11; Sn -0.86 -2.66 -0.75; O -2.11 -1.33 -1.50; O -2.12 1.71 -1.07; O 2.69 0.97 0.69; O -0.85 -1.26 2.62; O 0.97 2.83 -0.53; Sn -3.31 0.16 -0.97; O -3.30 -0.37 1.06"}, "cell's_gap_eV": {"r²SCAN": 1.1, "HSE06": 2.09, "DD-PBE0": 2.88, "HISS": 3.09, "HSE06, relaxed": 2.17}, "calculated_static_permittivity_in_the_correction": 13.4, "charges": [{"charge": "+2", "starting_structures": "25, of which 12 went to another place or bonding", "has_settled_at_another_O_site": {"its_metals_(and_how_many_O_each_has)": "Sn at 2.05 Å (6 O), Sn at 2.07 Å (6 O), Sn at 2.14 Å (6 O)", "Bader_charge_e": -1.26, "electron's_potential_energy_over_the_mean_at_O_eV": 0.73}, "from_the_chosen_site_Å": 2.83, "film's_change": {"furthest_move": "O by 2.75 Å", "move_over_0.5_Å": "2 O and 1 Sn", "bonds_broken": "2 Sn–O", "bonds_made": "2 Sn–O"}, "atoms_within_3.5_Å_xyz": "Sn -1.62 0.14 -1.38; O -0.66 -1.67 -1.33; O 0.09 0.78 -2.22; O -0.12 -2.00 1.48; Sn 0.86 -2.35 -0.29; O 1.94 1.35 0.99; O -0.53 2.63 -0.55; Sn 1.34 2.26 -1.04; O 2.28 -1.46 0.83; O -1.54 1.40 1.97; O 2.55 0.65 -1.34; O -2.90 -0.58 0.06", "formation_energy_eV": {"r²SCAN": 1.01, "HSE06": 1.11, "DD-PBE0": 1.82, "HISS": 2.23, "HSE06, relaxed": 1.17}, "of_which_the_images'_correction_in_r²SCAN_eV": 0.39, "formation_energy_at_the_chosen_site,_before_it_settles_eV": {"r²SCAN": 1.71, "HSE06": 1.83, "DD-PBE0": 2.55, "HISS": 3.0, "HSE06, relaxed": 1.91}}, {"charge": "+1", "starting_structures": "5, of which 5 gave electrons to the conduction band", "no_form": "r²SCAN found none here, and the hybrids weren't tried."}, {"charge": "0", "starting_structures": "27, of which 5 gave electrons to the conduction band", "trapped_electrons": {"of_the_highest_filled_level": "Sn with 4 O has 40% (and gains 1.03 e)"}, "film's_change": {"furthest_move": "O by 1.06 Å", "move_over_0.5_Å": "2 O", "bonds_broken": "1 Sn–O", "bonds_made": "1 Sn–O"}, "atoms_within_3.5_Å_xyz": "Sn 1.51 -0.94 -0.12; Sn -0.76 2.17 0.21; O -0.30 1.60 1.96; O -1.94 1.48 -1.11; O 0.56 -1.95 -1.85; O 0.58 -2.70 0.53; O -0.84 -1.25 2.53; O -2.13 -1.38 -1.51; O 0.96 2.88 -0.50; Sn -0.96 -2.82 -0.82; O -3.29 -0.40 1.06; Sn -3.35 0.10 -0.96", "trapped_electrons'_Kohn–Sham_level_eV": {"r²SCAN": -0.39, "HSE06": -0.89, "DD-PBE0": -1.61, "HISS": -1.4, "HSE06, relaxed": -0.97}, "formation_energy_eV": {"r²SCAN": 2.3, "HSE06": 1.95, "DD-PBE0": 1.96, "HISS": 2.15, "HSE06, relaxed": 1.94}}], "level_(+2/0)_from_the_conduction_edge_eV": {"r²SCAN": 0.64, "HSE06": 0.42, "DD-PBE0": 0.07, "HISS": -0.04, "HSE06, relaxed": 0.39}, "stable_charge_at_the_conduction_edge,_before_any_hop": {"r²SCAN": "+2", "HSE06": "+2", "DD-PBE0": "+2", "HISS": "0", "HSE06, relaxed": "+2"}, "those_methods_agree_on_it": false, "levels_with_every_charge_at_the_chosen_site_eV": {"(+2/0)": {"r²SCAN": 0.29, "HSE06": 0.06, "DD-PBE0": -0.29, "HISS": -0.42, "HSE06, relaxed": 0.01}}, "notes": ["At charge 0, the film doesn't go back once the defect is undone, but in r²SCAN stays 0.19 eV over where it began.", "At charge +2, a plain relaxation, as the O left it, took the vacancy to another site, and lower than its form at the chosen site settled, so it settled from there instead."], "note_on_the_runs": "A run of rough relaxations has up to four, with the time of all and the steps of the longest.", "run_times": ["rough r²SCAN relaxations of a search, in our DFT code, 30 runs (155 to 156 atoms): 52 to 3,104 s each on 4 vCPUs (AMD EPYC, AMD EPYC 9755, Intel Xeon).", "relaxations with a learned potential, and not DFT, 2 runs (155 atoms): 5 to 7 s each on one shared H100.", "r²SCAN relaxation and single point, in our DFT code, 5 runs (155 to 156 atoms): 174 to 657 s each on 8 vCPUs (AMD EPYC, AMD EPYC 9755, Intel Xeon).", "single points in HSE06, DD-PBE0, HISS, with the search for lower states, in our DFT code, 4 runs (155 to 156 atoms): 34 to 44 s each on one H100.", "HSE06 relaxation and single point, in our DFT code, 4 runs (155 to 156 atoms): 19 to 24 s each on one H100.", "the molecule O₂ in each method, in our DFT code (2 atoms): 82 s on one H200.", "r²SCAN force constants by finite differences, in our DFT code (156 atoms): 212 s on 8 vCPUs (AMD EPYC 9755).", "single points in r²SCAN, HSE06, DD-PBE0, HISS, with the search for lower states, in our DFT code (156 atoms): 111 s on one H100.", "single points in HSE06, with the search for lower states, in our DFT code (156 atoms): 38 s on one H100."]}